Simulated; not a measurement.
{"formula": "K2CrCl6", "space_group": "Fm-3m", "property": "band gap", "method": {"name": "HSE06, without phonons or spin–orbit coupling", "program": "our DFT code", "known_error": "In our tests on 44 magnetic insulators of 3d metals, HSE06 missed the measured gap, mostly an edge of absorption, by 0.7 eV on average, and was usually too wide."}, "notes": ["The least direct gap is taken within one spin.", "HSE06 can hold up moments and open a false gap in a compound that is really a metal, as many with one d electron or a mixed valence are.", "The remaining notes are on the crystal's structure and ground state.", "r²SCAN+U+rVV10 can choose the wrong magnetic order, or give one to a crystal that really has none."], "caution": "Some of these results are doubtful; see the notes after them.", "structure": {"cell": {"a": 9.577}, "sites": [["K", "8c", 0.25, 0.25, 0.25], ["Cr", "4a", 0, 0, 0], ["Cl", "24e", 0.2394, 0, 0]], "relaxed_in": "r²SCAN+U+rVV10 (U = 1 eV on Cr)", "starting_structure": "a calculated one, made by putting other elements into a structure from the Materials Project or the Crystallography Open Database and relaxing it with the learned potential PET-OMat"}, "values": {"band_gap_eV": 1.2, "gap_type": "between opposite spins", "valence_top_at": "Γ", "conduction_bottom_at": "Γ", "least_direct_gap_eV": 1.22, "least_direct_gap_at": "Γ", "sizes_of_the_largest_moments_within_atomic_spheres_μB": {"Cr": 2.01}}, "ground_state": {"method": "r²SCAN+U+rVV10", "program": "our DFT code", "energy_above_hull_meV_per_atom": 55, "band_gap_eV": 0.0, "magnetic_order": "ferromagnetic", "kind_of_order_is_decided_in_this_method": false}, "repeats": [{"of": "a hybrid functional", "report": ["HSE06 couldn't be repeated in VASP. VASP can't start from the orbitals that this state needs."]}], "notes_on_the_results": {"notes": ["Those differ slightly, which adds to the error of any difference between the runs, and can by itself fail a check.", "The valence top is in the minority spin, and the conduction bottom in the other.", "HSE06's state is the lower of two that were found with the d or f orbitals filled differently, by 48 meV per atom.", "The structure was relaxed as a metal's, since r²SCAN+U+rVV10 leaves it no gap.", "The remaining notes are on the crystal's structure and ground state.", "The magnetic order is undecided, since the lowest states are too close to rank with confidence.", "The Cr ions lie on a symmetry axis and, by a rough count from the net moment, may have their d level partly filled, and no run started from a Jahn–Teller distortion that alternates from ion to ion. So r²SCAN+U+rVV10 could have missed a gap that needs such a distortion, or an order of the orbitals or charges.", "The crystal comes out as a metal with its U, which suits insulators: a U favours moments, and an order of charges or orbitals that would open a gap can be missed."]}, "run_times": {"this_property": ["Our DFT code, HSE06 single point (9 atoms, 4×4×4 k-mesh, spin-polarised): 25 s on 16 vCPUs (Intel Xeon).", "Our DFT code, PBEsol+U single point, 6 runs (9 atoms, 16 k-points, spin-polarised): 7 to 10 s each on 4 vCPUs (Intel Xeon), summing to 51 s.", "Our DFT code, PBEsol+U search for the lowest filling of the orbitals (9 atoms, 16 k-points, spin-polarised, light settings): 16 s on 4 vCPUs (Intel Xeon).", "Our DFT code, HSE06 single point (9 atoms, 4×4×4 k-mesh, spin-polarised): 4.2 min on 16 vCPUs (Intel Xeon).", "Our DFT code, HSE06 single point with band energies (9 atoms, 4×4×4 k-mesh, bands at 7 k-points, spin-polarised): 3.3 min on 16 vCPUs (Intel Xeon).", "Together these used 2.2 vCPU-hours."]}}